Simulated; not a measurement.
{"formula": "SmCoSb2", "space_group": "P4/nmm", "property": "Bader charges", "method": {"name": "r²SCAN, with Bader's analysis of the density", "program": "our DFT code", "known_error": "In our tests on ten compounds of lanthanides with 4f in the core, our DFT code's charge on the lanthanide was 0.03 to 0.08 e higher than VASP's, and no other element's differed by more."}, "notes": ["Sites are numbered by element in the order of the structure's list, and are given only where an element's atoms differ by 0.05 e or more.", "A Bader charge is not an oxidation state: in a salt it's usually smaller, and in an alloy it also counts how the atoms share the space.", "Our own script averages the atoms' charges, and gives any maximum of the density on a bond between two like atoms of a non-metal or metalloid to those atoms.", "Electrons between the atoms, as in an electride, count as an atom's unless the density has a maximum there.", "The values leave out spin–orbit coupling.", "The remaining notes are on the crystal's structure and ground state.", "Sm is calculated as trivalent, with its 4f electrons held in the core, so their moment and levels are left out. Its PAW file is pslibrary's, regenerated with an added f projector that was set by agreement with VASP.", "r²SCAN puts the magnetic metals Cr, Fe and Co too low in energy beside many of their compounds, so one that has been made can seem unstable, most of all where that element is among its competing phases.", "The ground state's values with spin–orbit coupling are our DFT code's without it, plus the changes that VASP finds in r²SCAN, since our DFT code can't add it with our PAW files that hold 4f electrons in the core.", "r²SCAN can give a metal moments that are too large, or that the real one lacks, and can choose the wrong order."], "caution": "The crystal's structure or ground state is in some doubt; see the notes after the results.", "structure": {"origin_choice": 2, "cell": {"a": 4.362, "c": 9.681}, "sites": [["Sm", "2c", 0.25, 0.25, 0.2388], ["Co", "2a", 0.75, 0.25, 0], ["Sb", "2b", 0.75, 0.25, 0.5], ["Sb", "2c", 0.25, 0.25, 0.8643]], "relaxed_in": "r²SCAN", "starting_structure": "a calculated one from the Materials Project"}, "values": {"mean_charges_e": {"Sm": 1.54, "Co": -0.25, "Sb": -0.64}, "charges_of_unlike_sites_e": {"Sb1": -0.58, "Sb2": -0.7}, "mean_basin_volumes_Å3": {"Sm": 19.1, "Co": 14.4, "Sb": 29.2}}, "ground_state": {"method": "r²SCAN", "program": "our DFT code", "energy_above_hull_meV_per_atom": 88, "magnetic_order_without_4f_moments": "antiferromagnetic"}, "notes_on_the_results": {"notes": ["The remaining notes are on the crystal's structure and ground state.", "In its magnetic order, a distortion strains the crystal by up to 0.2% and shifts atoms by up to 0.04 Å, which is averaged out in the structure that is given."]}, "run_times": {"this_property": ["Our DFT code, r²SCAN single point with Bader charges (32 atoms, 128 k-points, spin-polarised): 2.6 min on 16 vCPUs (AMD EPYC)."]}}